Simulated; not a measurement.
{"formula": "CaCrGe2O6", "space_group": "P2_1/c", "property": "band gap", "method": {"name": "HSE06, without phonons or spin–orbit coupling", "program": "dft", "known_error": "In our tests on 44 magnetic insulators of 3d metals, HSE06 missed the measured gap, mostly an edge of absorption, by 0.7 eV on average, and was usually too wide."}, "notes": ["Coordinates of k are in the reciprocal axes of the conventional cell.", "The remaining notes are on the crystal's structure and ground state.", "r²SCAN+U can choose the wrong magnetic order, or give one to a crystal that really has none."], "structure": {"cell": {"a": 10.253, "b": 9.303, "c": 5.219, "beta": 104.4}, "sites": [["Ca", "4e", 0.2152, 0.0502, 0.192], ["Cr", "4e", 0.2717, 0.6603, 0.249], ["Ge", "4e", 0.0092, 0.1481, 0.5989], ["Ge", "4e", 0.4491, 0.1508, 0.7906], ["O", "4e", 0.0631, 0.5231, 0.2371], ["O", "4e", 0.0993, 0.2513, 0.4099], ["O", "4e", 0.1574, 0.6773, 0.8733], ["O", "4e", 0.3473, 0.018, 0.6226], ["O", "4e", 0.3773, 0.6306, 0.6256], ["O", "4e", 0.3987, 0.1926, 0.088]], "relaxed_in": "r²SCAN+U (U = 1 eV on Cr)", "starting_structure": "a calculated one from the Materials Project"}, "values": {"band_gap_eV": 2.09, "gap_type": "direct", "valence_top_at": "Γ", "conduction_bottom_at": "Γ", "least_direct_gap_eV": 2.09, "sizes_of_the_largest_moments_within_atomic_spheres_μB": {"Cr": 3.08}}, "ground_state": {"method": "r²SCAN+U", "program": "dft", "energy_above_hull_meV_per_atom": 133, "band_gap_eV": 0.95, "magnetic_order": "antiferromagnetic"}, "notes_on_the_results": {"notes": ["The valence bands are as high at the zone-boundary point k = (0.5, 0, 0), to within 0.01 eV."]}, "run_times": {"this_property": ["HSE06 single point with band energies (40 atoms, 16 k-points, bands at 4 k-points, spin-polarised): 2.3 min on 32 vCPUs (Intel Xeon)."]}}